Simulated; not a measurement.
{"formula": "Y3Au4Ge2Si2", "space_group": "Immm", "property": "Bader charges", "method": {"name": "r²SCAN, with Bader's analysis of the density", "program": "our DFT code", "known_error": "In our tests on over 100 crystals, our DFT code's and VASP's mean charges of an element differed by 0.01 e in the median, and by about 0.3 e at most, in perchlorates, where our DFT code's match a calculation with all the electrons."}, "notes": ["A Bader charge is not an oxidation state: in a salt it's usually smaller, and in an alloy it also counts how the atoms share the space.", "Our own script averages the atoms' charges, and gives any maximum of the density on a bond between two like atoms of a non-metal or metalloid to those atoms.", "Electrons between the atoms, as in an electride, count as an atom's unless the density has a maximum there.", "The values leave out spin–orbit coupling."], "values": {"mean_charges_e": {"Y": 1.73, "Au": -0.91, "Ge": -0.9, "Si": 0.13}, "mean_basin_volumes_Å3": {"Y": 15.5, "Au": 22.3, "Ge": 23.3, "Si": 15.7}}, "structure": {"cell": {"a": 4.282, "b": 6.934, "c": 14.396}, "sites": [["Y", "2a", 0, 0, 0], ["Y", "4j", 0.5, 0, 0.3737], ["Au", "8l", 0, 0.2992, 0.3284], ["Ge", "4h", 0, 0.1857, 0.5], ["Si", "4i", 0, 0, 0.2163]], "relaxed_in": "r²SCAN", "starting_structure": "a calculated one from the Open Quantum Materials Database"}, "ground_state": {"method": "r²SCAN", "program": "our DFT code", "energy_above_hull_meV_per_atom": 33, "magnetic_order": "none"}, "run_times": {"this_property": ["Our DFT code, r²SCAN single point with Bader charges (11 atoms, 432 k-points): 42 s on 4 vCPUs (AMD EPYC)."]}}